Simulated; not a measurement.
{"formula": "KNaSeO4", "space_group": "I-4", "property": "spin–orbit splittings at the band edges", "method": {"name": "r²SCAN with spin–orbit coupling", "program": "dft", "known_error": "In our tests on 11 semiconductors with no atom heavier than tellurium, r²SCAN's split-off energies were typically 5% under the measured ones (in Carrier and Wei, arXiv:cond-mat/0403409), while its gaps are usually too narrow, and its spin splittings have had only one test against measurement (Sakano et al., arXiv:1205.3005)."}, "notes": ["The bands, and so the gap, were made self-consistent with spin–orbit coupling, with no atom moved.", "Coordinates of k are in the reciprocal axes of the conventional cell.", "The remaining notes are on the crystal's structure and ground state.", "The gap in r²SCAN is typically 20 to 30% too narrow, by our tests."], "structure": {"cell": {"a": 5.917, "c": 8.155}, "sites": [["K", "2a", 0, 0, 0], ["Na", "2b", 0, 0, 0.5], ["Se", "2c", 0, 0.5, 0.25], ["O", "8g", 0.1288, 0.3098, 0.3641]], "relaxed_in": "r²SCAN", "starting_structure": "a calculated one from the Alexandria database"}, "values": {"r²SCAN_gap_without_the_coupling_eV": 4.69, "r²SCAN_gap_with_the_coupling_eV": 4.69, "valence_top_at": "zone-boundary point k = (0, 0, 1)", "conduction_bottom_at": "Γ", "valence_spin_splitting_meV": 0, "valence_spin_splitting_coefficient_α_eV_Å": "under 0.05", "conduction_spin_splitting_meV": 0, "conduction_spin_splitting_coefficient_α_eV_Å": "under 0.05"}, "ground_state": {"method": "r²SCAN", "program": "dft", "energy_above_hull_meV_per_atom": 58, "magnetic_order": "none"}, "notes_on_the_results": {"notes": ["Without the coupling, the valence edge at the zone-boundary point k = (0.5, 0, 0.5) has three levels within 120 meV. With it, the second pair of levels there lies 84 meV lower than the first, and the third 122 meV lower. The closest fit to one threefold level has a split-off energy of 17 meV. That doesn't count as a value, since unrelated levels can fit so small an energy by chance.", "Without the coupling, the conduction edge isn't a threefold level that lies clear of the other bands, so it gets no split-off energy.", "Spins at the valence edge: the band's two branches lie within 1 meV of each other. Near the zone-boundary point k = (0, 0, 1) they have no splitting that is linear in k, or one with a coefficient under 0.05 eV Å.", "Spins at the conduction edge: the band's two branches lie within 1 meV of each other. Near Γ they have no splitting that is linear in k, or one with a coefficient under 0.05 eV Å."]}, "run_times": {"this_property": ["r²SCAN+SOC single point with band energies (7 atoms, 4×4×4 k-mesh, with a search for the band edges over many further k-points): 17 s on 16 vCPUs (Intel Xeon)."]}}